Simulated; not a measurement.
{"formula": "Sr2BeHfS5", "space_group": "Cmc2_1", "property": "Bader charges", "method": {"name": "r²SCAN, with Bader's analysis of the density", "program": "our DFT code", "known_error": "In our tests on over 100 crystals, our DFT code's and VASP's mean charges of an element differed by 0.01 e in the median, and by about 0.3 e at most, in perchlorates, where our DFT code's match a calculation with all the electrons."}, "notes": ["Sites are numbered by element in the order of the structure's list, and are given only where an element's atoms differ by 0.05 e or more.", "A Bader charge is not an oxidation state: in a salt it's usually smaller, and in an alloy it also counts how the atoms share the space.", "Our own script averages the atoms' charges, and gives any maximum of the density on a bond between two like atoms of a non-metal or metalloid to those atoms.", "The values leave out spin–orbit coupling.", "The remaining notes are on the crystal's structure and ground state.", "The gap in r²SCAN is typically 20 to 30% too narrow, by our tests."], "values": {"mean_charges_e": {"Sr": 1.55, "Be": 1.68, "Hf": 2.28, "S": -1.41}, "charges_of_unlike_sites_e": {"S1": -1.47, "S2": -1.29, "S3": -1.4, "S4": -1.35, "S5": -1.54}, "mean_basin_volumes_Å3": {"Sr": 18.3, "Be": 2.2, "Hf": 12.3, "S": 29.5}}, "structure": {"cell": {"a": 3.817, "b": 16.973, "c": 12.264}, "sites": [["Sr", "4a", 0, 0.1124, 0], ["Sr", "4a", 0, 0.1207, 0.3564], ["Be", "4a", 0, 0.4372, 0.2579], ["Hf", "4a", 0, 0.1996, 0.6609], ["S", "4a", 0, 0.0499, 0.666], ["S", "4a", 0, 0.2961, 0.0211], ["S", "4a", 0, 0.3104, 0.3045], ["S", "4a", 0, 0.3458, 0.6758], ["S", "4a", 0, 0.4965, 0.4022]], "relaxed_in": "r²SCAN", "starting_structure": "a calculated one from the Alexandria database"}, "ground_state": {"method": "r²SCAN", "program": "our DFT code", "energy_above_hull_meV_per_atom": 41, "magnetic_order": "none"}, "run_times": {"this_property": ["Our DFT code, r²SCAN single point with Bader charges (18 atoms, 120 k-points): 2.4 min on 4 vCPUs (Intel Xeon)."]}}